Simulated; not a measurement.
{"formula": "Ba5PbP2", "space_group": "I4/mcm", "property": "refractive index and optical absorption", "method": {"name": "r²SCAN+rVV10 by independent particles, moved to HSE06's gap, without excitons, local fields, phonons or spin–orbit coupling", "program": "dft"}, "notes": ["Coordinates of k are in the reciprocal axes of the conventional cell.", "The remaining notes are on the crystal's structure and ground state.", "Without spin–orbit coupling, the gap in r²SCAN+rVV10 of a compound of Pb, Bi or Po can be far wider than the real one, as it is in PbTe and Bi₂Te₃."], "caution": "Some of these results are doubtful; see the notes after them.", "structure": {"cell": {"a": 8.79, "c": 15.829}, "sites": [["Ba", "4c", 0, 0, 0], ["Ba", "16l", 0.1567, 0.6567, 0.1294], ["Pb", "4a", 0, 0, 0.25], ["P", "8h", 0.3445, 0.8445, 0]], "relaxed_in": "r²SCAN+rVV10", "starting_structure": "a guess, made by putting other elements into another crystal's structure, and relaxing or resizing it with learned potentials"}, "values": {"refractive_index_at_589_nm": null, "onset_of_direct_absorption_at_1_per_μm_eV": null}, "ground_state": {"method": "r²SCAN+rVV10", "program": "dft", "energy_above_hull_meV_per_atom": 0, "magnetic_order": "none"}, "notes_on_the_results": {"notes": ["The unshifted direct gap is under 0.15 eV. The dipoles grow as one over that gap, and a shift doesn't shrink them, so the absorption near the edge can be far too high. So none of the figures in these notes is given as a value.", "Optical spectrum by independent particles, in the DFT code with r²SCAN+rVV10, without excitons, local fields, phonons or spin–orbit coupling. Every transition is moved up by 0.15 eV, which makes the least direct gap 0.23 eV, as in HSE06. The band gap in HSE06 is 0.17 eV, and without phonons nothing is absorbed between the two.", "The transition across r²SCAN+rVV10's least direct gap, at the zone-boundary point k = (0, 0, 1), is forbidden or nearly so: its Kane energy 2|p|²/m is under 0.01 eV. The first one at that point whose mean Kane energy is 1 eV or more lies 1.03 eV higher.", "Averaged over polarisations, absorption reaches 1 per μm (10⁴ cm⁻¹) at 0.62 eV, which is 0.45 eV above the band gap of 0.17 eV, and 10 per μm at 1.00 eV. At 589 nm (2.10 eV) it is 45 per μm. Direct absorption that is under 1 per μm, but can still matter in a thick piece, begins at the least direct gap of 0.23 eV.", "The polarisations' onsets lie close together: their spread, from where one reaches 1 per μm to where all do, is 0.04 eV.", "Up to 7 eV, the mean ε₂, smoothed by 0.1 eV, has peaks of 15 at 1.9 eV and 9.0 at 3.5 eV.", "With the ions held, the mean permittivity is 14.69 in the static limit, for a long-wave index of 3.83 and a birefringence of 0.142. At 589 nm the mean refractive index is 2.89 (2.97 across c and 2.86 along c), with a birefringence of 0.103. That photon's energy lies above the direct gap, so the index there is the real part of a complex one, and can change fast with the wavelength. The mean index doesn't rise from 656 nm to 486, where it is 3.74 and 2.35, so it has no Abbe number.", "Sunlight (AM1.5G) offers 69.0 mA/cm² above the band gap of 0.17 eV, of which a film 500 nm thick on a mirror, with no reflection at its front, absorbs 62.8 by direct transitions. With only the radiative loss of a perfect absorber with that gap, the film's efficiency would be 0.7%.", "The shift exceeds the gap that it corrects, so the strength of the absorption near the edge is uncertain. With Pb, spin–orbit coupling could lower the edge by anything from almost nothing to about 1.2 eV, and no value from this spectrum is corrected for that. If p, d or f levels of Pb form a band edge, spin–orbit coupling mixes them, which can brighten a weak or forbidden transition, though not one that parity forbids.", "The remaining notes are on the crystal's structure and ground state.", "Spin–orbit coupling takes the ground state's density of states at the Fermi level from 0.00 to 0.03 per eV per atom."], "on_the_method": {"known_error": "Our tests don't cover a spectrum that fails its checks."}}, "run_times": {"this_property": ["HSE06 single point with band energies, 2 runs (16 atoms, 3×3×3 k-mesh): 46 s (bands at 3 k-points) and 47 s (bands at 4 k-points) on 16 vCPUs (Intel Xeon).", "r²SCAN+rVV10 single point with independent-particle optics (16 atoms, 75 k-points, 227 bands, k·p interpolation between the k-points): 4.2 min on 4 vCPUs (Intel Xeon).", "r²SCAN+rVV10 single point with independent-particle optics (16 atoms, 75 k-points, 1 k-point for the optics, 73 empty bands): 2.2 min on 4 vCPUs (Intel Xeon).", "Together these used 50 vCPU-minutes."]}}